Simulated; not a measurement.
{"formula": "Na2PmPuTe4", "space_group": "P2/m", "property": "relaxed structure and formation energy", "method": {"name": "r²SCAN+rVV10", "program": "our DFT code", "known_error": "On compounds of Pa to Cm in our tests, with or without rVV10, it missed over 50 measured formation enthalpies by 0.07 to 0.08 eV per atom and 147 volumes by 2.2% on average."}, "notes": ["A learned potential took the relaxation's first steps, and DFT finished it. No distortion of lower symmetry was looked for, except any that an order of spins or orbitals brings, so the crystal may be unstable against one.", "The values with spin–orbit coupling rest on a further run, with no atom moved and the spins started along c. All the others leave it out.", "The hull is built from a list of measured and predicted phases of these elements, in the same method. Most of those were relaxed by a learned potential and then loosely by DFT, which in a few left the potential's cell as it was.", "The density takes Pm's mass number as 145.", "The density takes Pu's mass number as 244.", "A label such as Na1 counts that element's sites, in the structure's order.", "The formation energy is relative to bcc Na, double hcp Pm, distorted δ-Pu (not its usual form, antiferromagnetic in r²SCAN+rVV10, unlike the real metal) and trigonal Te.", "Our list of phases has no other structure of this formula, so none was compared.", "Pm is calculated as trivalent, with its 4f electrons held in the core, so their moment and levels are left out. Its PAW file is pslibrary's, regenerated with an added f projector that was set by agreement with VASP.", "Holding 4f in the core leaves false steps in formation energy from one lanthanide to the next. The energy above the hull mostly cancels these steps. A frozen 4f shell overstates the lanthanides' contraction. In our r²SCAN tests against measured cells, insulators' volumes were typically 2% too large with Pr or Nd and 1 to 2% too small with Dy to Tm, against 0.5% too large with Y, La or Lu.", "A partly filled 5f shell has several states in r²SCAN, and a calculation can end in one that is up to 0.1 eV per atom above the lowest, with another gap and another ranking of the magnetic orders.", "The moments on plutonium are the spins alone, without the orbital moment, which opposes the spin and is usually as large or larger. The real moments on plutonium, and their order, may be quite different, or they may vanish. With five 5f electrons plutonium's real moment is about 1 μB at most, and with six it is zero, so a larger spin here doesn't mean a larger real moment.", "Its gap is called direct or indirect in the zone of the magnetic cell, which is twice as large as the crystal's primitive cell and folds its bands.", "The formation energy isn't corrected for spin–orbit coupling.", "With moments on an open 5f shell, the gap in r²SCAN+rVV10 was typically one to two thirds of HSE06's in our tests, both without spin–orbit coupling, which may narrow them.", "With spin–orbit coupling a gap in r²SCAN+rVV10 is usually too narrow, so it needn't be nearer the real one than the gap without.", "Its values with spin–orbit coupling are our DFT code's without it, plus the changes that VASP finds in r²SCAN, since our DFT code can't add it with our PAW files that hold 4f electrons in the core.", "r²SCAN+rVV10 can choose the wrong magnetic order, or give one to a crystal that really has none."], "structure": {"cell": {"a": 7.771, "b": 4.522, "c": 7.837, "beta": 109.53}, "sites": [["Na", "1a", 0, 0, 0], ["Na", "1e", 0.5, 0.5, 0], ["Pm", "1f", 0, 0.5, 0.5], ["Pu", "1g", 0.5, 0, 0.5], ["Te", "2m", 0.2479, 0, 0.7411], ["Te", "2n", 0.2539, 0.5, 0.2601]], "relaxed_in": "r²SCAN+rVV10", "before_relaxation": {"source": "a calculated one from the Alexandria database", "space_group": "P2/m", "cell": {"a": 7.819, "b": 4.52, "c": 7.961, "beta": 109.24}, "sites": [["Na", "1a", 0, 0, 0], ["Na", "1e", 0.5, 0.5, 0], ["Pm", "1f", 0, 0.5, 0.5], ["Pu", "1g", 0.5, 0, 0.5], ["Te", "2m", 0.2472, 0, 0.7379], ["Te", "2n", 0.2576, 0.5, 0.2656]]}}, "values": {"formation_energy_eV_per_atom": -1.474, "energy_above_hull_meV_per_atom": 0, "band_gap_eV": 0.72, "gap_is_direct": false, "least_direct_gap_eV": 0.86, "density_g_per_cm3": 6.05, "volume_Å3_per_atom": 32.45, "magnetic_order_without_4f_moments": "antiferromagnetic", "kind_of_order_is_decided_in_this_method": true, "net_moment_without_4f_moments_μB_per_formula_unit": 0.0, "band_gap_with_spin_orbit_eV": 0.59, "dimensions_of_bonding": 3, "is_polar": false, "nearest_neighbours_Å": {"Pu–Te": 3.14, "Pm–Te": 3.15, "Na–Te": 3.23}, "neighbours": {"Na1": "6 Te (2 at 3.23 and 4 at 3.24 Å) [NaTe₆ octahedron]", "Na2": "6 Te at 3.23 Å [NaTe₆ octahedron]", "Pm": "6 Te (2 at 3.15 and 4 at 3.16 Å) [PmTe₆ octahedron]", "Pu": "6 Te (2 at 3.14 and 4 at 3.15 Å) [PuTe₆ octahedron]", "Te1": "1 Pu at 3.14 Å, 2 Pm at 3.16 Å and 3 Na at 3.23 Å", "Te2": "2 Pu at 3.15 Å, 1 Pm at 3.15 Å and 3 Na (1 at 3.23 and 2 at 3.24 Å)"}, "lowest_mixture_of_other_formulas": [{"formula": "NaPmTe2", "space_group": "R-3m", "share_of_atoms": 0.5, "formation_energy_eV_per_atom": -1.58, "structure_is_by_analogy": true}, {"formula": "NaPuTe2", "space_group": "R-3m", "share_of_atoms": 0.5, "formation_energy_eV_per_atom": -1.364, "structure_is_from": "Alexandria"}], "energy_above_that_mixture_meV_per_atom": -2}, "notes_on_the_results": {"notes": ["Through its 6 Te, Na1 shares edges with 6 Na, 4 Pm and 2 Pu, and corners with 6 Pu. Through its 6 Te, Na2 shares edges with 6 Na, 2 Pm and 4 Pu, and corners with 6 Pm. Through its 6 Te, Pm shares edges with 6 Na, 2 Pm and 4 Pu, and corners with 6 Na. Through its 6 Te, Pu shares edges with 6 Na, 4 Pm and 2 Pu, and corners with 6 Na.", "Promethium and plutonium have no stable isotopes, so this crystal is radioactive.", "In VASP's r²SCAN, the gap with spin–orbit coupling is 0.66 eV, against 0.79 eV without it. Its band edges weren't searched for again with spin–orbit coupling, so its gap with that may be too wide."]}, "run_times": {"relaxation_and_ground_state": ["The learned potential PET-OMat, first guess at the structure, which DFT may not use (8 atoms): 12 s on 4 vCPUs (Intel Xeon).", "Our DFT code, r²SCAN+rVV10 single point, 6 runs (8 atoms, spin-polarised): from 28 s (60 k-points, light settings) to 1.9 min (72 k-points, light settings) on 4 vCPUs, summing to 6.7 min.", "Our DFT code, r²SCAN+rVV10 single point, 15 runs (spin-polarised): from 14 s (16 atoms, 30 k-points, light settings) to 4.0 min (32 atoms, 48 k-points) on 16 vCPUs, summing to 14 min.", "Our DFT code, r²SCAN+rVV10 relaxation, 2 runs (spin-polarised): 95 s (16 atoms, 48 k-points, 2 steps) and 2.1 min (8 atoms, 80 k-points, 6 steps) on 16 vCPUs (Intel Xeon).", "Our DFT code, r²SCAN+rVV10 single point with band energies, 3 runs (16 atoms, 96 k-points, spin-polarised): from 64 s (bands at 21 k-points) to 1.9 min (bands at 15 k-points) on 16 vCPUs, summing to 4.2 min."]}}